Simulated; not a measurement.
{"case": "C in place of N at the interface of ZrB₂(0001) on GaN(0001)", "method": "The results below are calculated by density functional theory, and not measured. Each follows the name of its functional. The learned potential PET-MAD relaxed 53 starting structures. From its lowest and displacements of the best, r²SCAN in our DFT code (PAW, 500 eV, Gaussian smearing of 0.1 eV) relaxed 12 to 0.02 eV/Å on a shifted 4×4 k-mesh, and gave the listed sites' values on 8×8. The slab has a dipole correction. Its two ends are held, at the distance that PET-MAD's relaxation or else the clean cell gave, unless r²SCAN's stress across it was over 0.3 GPa and so reset that. HSE06, also in our DFT code, ran on the whole cell at r²SCAN's structures. Its value is its difference from r²SCAN on 5×5, added to r²SCAN's. Taking that on 4×4 instead moves the energies and shifts that are given by up to 0.03 eV. For 3 of HSE06's sites our DFT code warned that a state with a gap or unpaired electrons might lie lower, which wasn't pursued. Band edges are the bulk crystal's in the same functional, placed in the cell by the potential at its atoms. For the lower density, only each region's lowest site, and any undistorted rival of a distorted one, were relaxed again by r²SCAN in a wider cell, with spin where they had it and values on 3×3. The meshes leave a change of under about 0.03 eV between the densities unresolved. A site has spin only where a moment is given. Nothing has spin–orbit coupling.", "check_against_measurements": "Too few measurements were found to check this method on compounds: r²SCAN missed 5 measured shifts of the barrier, all but one by hydrogen at an unknown density, by 0.06 eV (root mean square), against 0.14 eV for guessing no change. At contacts on Si and Ge the same method failed its checks of both segregation energies and shifts. No measurement tested a segregation or partition energy at a contact on a compound, which site is lowest, the barriers themselves, or any value in HSE06 or at the lower density.", "numerical_checks": "In 24 cases at contacts, r²SCAN single points in VASP came within 0.08 eV of our DFT code's for one segregation energy each and any shift, and a finer k-mesh moved those by up to 0.04 eV. A longer search found no lower site for that energy but for a form of Se in Si that only a dense sheet can take. A slab thinner by a fifth moved four dopants' energies at one contact by up to 0.07 eV from the semiconductor's interior and 0.13 eV from the metal's.", "limits": "This is one ordered interface at 0 K, with one dopant atom in each cell. It has no steps, dislocations, vacancies, clusters or second phases, which can dominate a real sample, and nothing tests whether so much of the dopant would dissolve.", "interface": "Calculated figures here are r²SCAN's, unless another method is named. ZrB₂ (AlB₂ type, space group P6/mmm, with a = 3.17 and c = 3.55 Å before straining) is laid with its (0001) face on GaN(0001), and its [1 0 −1 0] direction along the semiconductor's [1 0 −1 0]. The semiconductor has r²SCAN's own lattice, and the contact is strained to fit it, by +0.5% both along that direction and across it. That leaves it under a mean tension of 1.8 GPa, which a relaxed film lacks. That stress lowers a dopant's energy inside the contact by about 0.06 eV for each 5 Å³ that it adds, and does the opposite for one that shrinks the crystal. This orientation was picked because it fits a small cell, and needn't be the one in which a real film grows. The GaN ends in a plane of 4 Ga. The next plane has 4 Zr, and the one over it 8 B. The bonds from the semiconductor to the contact, up to 1.2 times the sum of the covalent radii, are 12 Ga–Zr of 2.96 Å. The slab has 24 Å of the semiconductor under 14 Å of the contact. The contact's far face is held on the strained crystal's sites, and is bare. Hydrogen closes 3 of the 4 bonds of the semiconductor's far face, and lone pairs fill the rest. A thick or doped crystal would screen the semiconductor's polarisation, but this slab doesn't, so an electron's energy falls by 0.036 eV for each Å of depth. The learned potential PET-MAD searched over where the contact begins and how the two lie, and r²SCAN relaxed 3 of its lowest structures. The lowest of those was taken, with chemical potentials in the middle of their range. Short anneals with that potential then found no lower arrangement of the same atoms. The search may have missed a lower structure, and kept only abrupt ones, so any mixing or further reaction of the two crystals is left out. The structure wasn't compared with a measured one.", "definitions": "The segregation energy is that of the cell with C on the lowest site found at the interface, less that with it on the lowest found in one side's interior, both in place of N. It is negative where the dopant prefers the interface, which reaches from about 4.7 Å under the boundary to 3.8 Å over it. The boundary is the height at which GaN, below, meets ZrB₂. The energies in sites count from that lowest site at the interface. Every cell is neutral and has one dopant, so in an interior too the dopants form a sheet. Its carriers can pass to the other side, 1 to 2 nm away, so that reference isn't a bulk crystal's at a set Fermi level. The shift is the doped cell's barrier for electrons less the clean cell's, from the electrostatic potential at the deep atoms of each side, so that it includes any band bending in the first 1 to 2 nm. The barrier for holes changes by as much the other way. A barrier lies between the Fermi level and a band edge of bulk GaN, and is negative where the Fermi level is in that band. It wasn't tried in place of Ga, Zr or B or as an interstitial, where it may lie lower.", "warnings": ["Inside GaN the dopant trades some charge with ZrB₂, which lowers that reference by an amount that depends on its depth and density.", "Some of these results are doubtful; see the notes after them."], "dopant_density_in_1e14_per_cm2": 2.85, "segregation_energy_eV": {"from the interior of GaN": {"r2SCAN": -1.06, "HSE06": -1.35}}, "electron_barrier_shift_eV": {"r2SCAN": 0.03, "HSE06": 0.07}, "lowest_site_at_the_interface": {"relaxed_in": "r2SCAN", "place": "the second atomic layer of GaN", "sort": "in place of N", "height_over_the_boundary_A": -1.7, "neighbours": "4 Ga at 1.94 to 2.01 Å and 1 Zr at 2.60 Å", "replaces_atom": 64}, "barriers_eV": {"r2SCAN": {"clean": {"for electrons": 1.13, "for holes": 1.22}, "doped": {"for electrons": 1.16, "for holes": 1.19}}, "HSE06": {"clean": {"for electrons": 1.53, "for holes": 1.67}, "doped": {"for electrons": 1.6, "for holes": 1.6}}}, "at_a_lower_density_in_r2SCAN": {"dopant_density_in_1e14_per_cm2": 0.71, "segregation_energy_eV": {"from the interior of GaN": -0.69}, "electron_barrier_shift_eV": -0.02, "neighbours_at_the_interface": "4 Ga at 1.98 to 2.04 Å and 1 Zr at 2.57 Å"}, "sites": [{"relaxed_in": "r2SCAN", "place": "the interior of GaN", "sort": "in place of N", "height_over_the_boundary_A": -12.2, "neighbours": "4 Ga at 1.95 Å", "replaces_atom": 39, "counts_as_the_interface": false, "energy_eV": {"r2SCAN": 1.06, "HSE06": 1.35}, "raises_the_upper_ends_levels_against_the_lowers_by_eV": {"r2SCAN": -1.54}}, {"relaxed_in": "r2SCAN", "place": "the sixth atomic layer of GaN", "sort": "in place of N", "height_over_the_boundary_A": -7.0, "neighbours": "4 Ga at 1.93 to 1.95 Å", "replaces_atom": 61, "counts_as_the_interface": false, "energy_eV": {"r2SCAN": 0.92}, "raises_the_upper_ends_levels_against_the_lowers_by_eV": {"r2SCAN": -1.25}}, {"relaxed_in": "r2SCAN", "place": "the fourth atomic layer of GaN", "sort": "in place of N", "height_over_the_boundary_A": -4.4, "neighbours": "4 Ga at 1.91 to 1.97 Å", "replaces_atom": 63, "counts_as_the_interface": true, "energy_eV": {"r2SCAN": 0.64, "HSE06": 0.72}, "electron_barrier_shift_eV": {"r2SCAN": 0.93, "HSE06": 1.22}}, {"relaxed_in": "r2SCAN", "place": "the second atomic layer of GaN", "sort": "in place of N", "height_over_the_boundary_A": -1.7, "neighbours": "4 Ga at 1.94 to 2.01 Å and 1 Zr at 2.60 Å", "replaces_atom": 64, "counts_as_the_interface": true, "energy_eV": {"r2SCAN": 0.0, "HSE06": 0.0}, "electron_barrier_shift_eV": {"r2SCAN": 0.03, "HSE06": 0.07}}], "change_in_an_electrons_potential_energy": {"about": "In r²SCAN, with the dopant on that lowest site: the median over the other atoms in slices of 4 Å, against the deep atoms of GaN.", "height_over_the_boundary_A": [-25, -22, -18, -14, -10, -6, -2, 2, 6, 10, 14], "eV": [0.0, -0.01, 0.0, 0.01, 0.01, 0.03, -0.02, -0.03, -0.03, -0.03, -0.04]}, "structures": {"about": "Cartesian positions in Å, both relaxed in r²SCAN. The doped one has the lowest site at the interface, and began from PET-MAD's relaxed structure. Atoms count from 1.", "cell": [[6.3657, 0.0, 0.0], [-3.1829, 5.5129, 0.0], [0.0, 0.0, 54.4399]], "boundary_z": 32.67, "held_atoms": [1, 2, 9, 10, 17, 18, 25, 26, 33, 34, 35, 112, 113, 114, 119, 120, 121, 126, 127, 128, 133, 134, 135], "clean": ["Ga 3.166 5.509 8.145", "N 1.573 4.589 7.519", "Ga 3.168 5.508 13.308", "N 3.167 5.509 10.063", "Ga 1.567 4.585 10.716", "N 1.578 4.590 12.660", "N 3.169 5.508 15.253", "Ga 1.577 4.589 15.900", "Ga 4.692 2.715 8.100", "N 3.166 1.834 7.464", "Ga 4.758 2.751 13.305", "N 4.765 2.756 10.059", "Ga 3.167 1.834 10.698", "N 3.168 1.833 12.652", "N 4.760 2.752 15.252", "Ga 3.169 1.833 15.901", "Ga 3.166 0.073 8.101", "N -1.607 4.589 7.519", "Ga -0.014 5.511 13.305", "N -0.016 5.501 10.059", "Ga -1.598 4.585 10.716", "N -1.607 4.590 12.659", "N -0.014 5.509 15.252", "Ga -1.605 4.589 15.900", "Ga 1.641 2.715 8.101", "N -0.017 1.836 7.519", "Ga 1.579 2.751 13.305", "N 1.569 2.756 10.059", "Ga -0.016 1.844 10.716", "N -0.015 1.832 12.660", "N 1.578 2.752 15.252", "Ga -0.014 1.833 15.900", "H 1.589 4.599 6.500", "H -1.624 4.599 6.500", "H -0.017 1.816 6.500", "Ga 3.170 5.508 18.494", "N 1.578 4.589 17.846", "Ga 3.171 5.508 23.683", "N 3.171 5.508 20.440", "Ga 1.579 4.589 21.088", "N 1.580 4.589 23.035", "Ga 4.761 2.752 18.494", "N 3.170 1.833 17.847", "Ga 4.763 2.752 23.683", "N 4.762 2.752 20.440", "Ga 3.171 1.833 21.088", "N 3.171 1.833 23.034", "Ga -0.013 5.508 18.494", "N -1.604 4.589 17.846", "Ga -0.011 5.508 23.683", "N -0.012 5.508 20.440", "Ga -1.604 4.589 21.088", "N -1.603 4.589 23.035", "Ga 1.578 2.752 18.494", "N -0.013 1.833 17.846", "Ga 1.580 2.751 23.683", "N 1.579 2.752 20.440", "Ga -0.012 1.833 21.088", "N -0.012 1.833 23.034", "Ga 3.173 5.508 28.872", "N 3.172 5.508 25.629", "Ga 1.581 4.589 26.277", "N 1.581 4.589 28.224", "N 3.173 5.508 30.814", "Ga 1.582 4.589 31.513", "Ga 4.764 2.751 28.872", "N 4.763 2.751 25.629", "Ga 3.172 1.833 26.277", "N 3.172 1.833 28.224", "N 4.765 2.751 30.814", "Ga 3.173 1.833 31.513", "Ga -0.010 5.508 28.872", "N -0.011 5.508 25.629", "Ga -1.602 4.589 26.277", "N -1.602 4.589 28.224", "N -0.010 5.508 30.814", "Ga -1.601 4.589 31.513", "Ga 1.581 2.751 28.872", "N 1.580 2.751 25.629", "Ga -0.011 1.833 26.277", "N -0.010 1.833 28.224", "N 1.582 2.751 30.814", "Ga -0.010 1.832 31.513", "Zr 4.767 2.749 33.839", "B -0.006 1.830 35.549", "B 4.768 0.911 35.538", "Zr 4.769 2.748 37.330", "B -0.005 1.829 39.098", "B 4.769 0.911 39.097", "Zr 3.176 5.506 33.839", "B -1.598 4.587 35.549", "B 3.176 3.668 35.538", "Zr 3.178 5.505 37.330", "B -1.596 4.586 39.097", "B 3.177 3.667 39.097", "Zr 1.584 2.749 33.839", "B 3.176 1.830 35.549", "B 1.585 0.911 35.538", "Zr 1.586 2.748 37.330", "B 3.178 1.829 39.098", "B 1.586 0.911 39.097", "Zr -0.007 5.506 33.838", "B 1.585 4.587 35.549", "B -0.006 3.668 35.538", "Zr -0.005 5.505 37.330", "B 1.587 4.586 39.098", "B -0.006 3.668 39.097", "Zr 4.769 2.749 40.865", "B -0.004 1.829 42.635", "B 4.769 0.911 42.634", "Zr 4.770 2.748 44.408", "B -0.004 1.829 46.170", "B 4.770 0.911 46.170", "Zr 4.770 2.748 47.940", "Zr 3.178 5.505 40.865", "B -1.596 4.586 42.635", "B 3.178 3.668 42.635", "Zr 3.178 5.505 44.408", "B -1.596 4.586 46.170", "B 3.179 3.667 46.170", "Zr 3.179 5.505 47.940", "Zr 1.586 2.748 40.865", "B 3.179 1.829 42.635", "B 1.586 0.911 42.634", "Zr 1.587 2.748 44.408", "B 3.179 1.829 46.170", "B 1.587 0.911 46.170", "Zr 1.587 2.748 47.940", "Zr -0.005 5.505 40.865", "B 1.587 4.586 42.635", "B -0.005 3.667 42.635", "Zr -0.004 5.505 44.408", "B 1.587 4.586 46.170", "B -0.004 3.667 46.170", "Zr -0.004 5.505 47.940"], "doped": ["Ga 3.166 5.509 8.281", "N 1.573 4.589 7.655", "Ga 3.166 5.511 13.438", "N 3.167 5.510 10.198", "Ga 1.566 4.586 10.849", "N 1.575 4.592 12.791", "N 3.165 5.511 15.382", "Ga 1.574 4.592 16.027", "Ga 4.692 2.715 8.237", "N 3.166 1.834 7.600", "Ga 4.755 2.753 13.435", "N 4.765 2.757 10.194", "Ga 3.167 1.835 10.831", "N 3.166 1.835 12.783", "N 4.757 2.755 15.380", "Ga 3.165 1.836 16.028", "Ga 3.166 0.073 8.237", "N -1.607 4.589 7.655", "Ga -0.017 5.513 13.435", "N -0.016 5.502 10.194", "Ga -1.599 4.586 10.849", "N -1.609 4.592 12.791", "N -0.017 5.512 15.380", "Ga -1.609 4.592 16.027", "Ga 1.641 2.715 8.237", "N -0.017 1.836 7.655", "Ga 1.576 2.753 13.435", "N 1.569 2.757 10.194", "Ga -0.016 1.845 10.849", "N -0.017 1.834 12.791", "N 1.574 2.755 15.380", "Ga -0.017 1.836 16.027", "H 1.589 4.599 6.636", "H -1.624 4.599 6.637", "H -0.017 1.816 6.636", "Ga 3.166 5.512 18.619", "N 1.574 4.593 17.972", "Ga 3.169 5.510 23.800", "N 3.166 5.511 20.564", "Ga 1.575 4.592 21.210", "N 1.577 4.591 23.155", "Ga 4.757 2.755 18.619", "N 3.166 1.836 17.972", "Ga 4.761 2.754 23.804", "N 4.757 2.755 20.564", "Ga 3.166 1.836 21.212", "N 3.169 1.835 23.158", "Ga -0.017 5.512 18.619", "N -1.609 4.593 17.972", "Ga -0.014 5.509 23.804", "N -0.017 5.512 20.564", "Ga -1.608 4.592 21.211", "N -1.605 4.591 23.156", "Ga 1.574 2.755 18.619", "N -0.017 1.836 17.972", "Ga 1.576 2.754 23.804", "N 1.575 2.755 20.564", "Ga -0.017 1.836 21.210", "N -0.014 1.835 23.155", "Ga 3.171 5.509 29.081", "N 3.169 5.509 25.743", "Ga 1.583 4.593 26.399", "N 1.587 4.595 28.344", "C 3.171 5.509 31.091", "Ga 1.540 4.567 31.575", "Ga 4.763 2.753 28.964", "N 4.763 2.754 25.750", "Ga 3.170 1.834 26.386", "N 3.170 1.834 28.335", "N 4.758 2.749 30.913", "Ga 3.172 1.832 31.587", "Ga -0.012 5.507 28.963", "N -0.013 5.508 25.750", "Ga -1.610 4.594 26.399", "N -1.612 4.594 28.343", "N -0.012 5.514 30.913", "Ga -1.565 4.567 31.573", "Ga 1.578 2.753 28.964", "N 1.576 2.754 25.750", "Ga -0.013 1.828 26.399", "N -0.012 1.825 28.344", "N 1.586 2.749 30.915", "Ga -0.012 1.880 31.575", "Zr 4.776 2.757 33.857", "B -0.008 1.824 35.553", "B 4.775 0.908 35.532", "Zr 4.767 2.749 37.338", "B -0.006 1.830 39.100", "B 4.768 0.912 39.097", "Zr 3.173 5.508 33.690", "B -1.606 4.592 35.553", "B 3.175 3.678 35.532", "Zr 3.176 5.506 37.343", "B -1.597 4.587 39.100", "B 3.176 3.669 39.097", "Zr 1.573 2.756 33.856", "B 3.174 1.832 35.564", "B 1.576 0.908 35.532", "Zr 1.586 2.749 37.338", "B 3.177 1.830 39.103", "B 1.585 0.912 39.097", "Zr -0.009 5.495 33.857", "B 1.590 4.592 35.553", "B -0.007 3.669 35.561", "Zr -0.006 5.507 37.338", "B 1.586 4.587 39.100", "B -0.006 3.668 39.101", "Zr 4.768 2.749 40.866", "B -0.004 1.829 42.638", "B 4.769 0.912 42.638", "Zr 4.770 2.749 44.411", "B -0.004 1.830 46.170", "B 4.770 0.911 46.170", "Zr 4.770 2.748 47.940", "Zr 3.177 5.506 40.866", "B -1.596 4.586 42.638", "B 3.177 3.668 42.638", "Zr 3.178 5.505 44.411", "B -1.596 4.586 46.170", "B 3.179 3.667 46.170", "Zr 3.179 5.505 47.940", "Zr 1.586 2.749 40.865", "B 3.178 1.830 42.638", "B 1.585 0.912 42.638", "Zr 1.587 2.749 44.411", "B 3.179 1.830 46.170", "B 1.587 0.911 46.170", "Zr 1.587 2.748 47.940", "Zr -0.006 5.506 40.866", "B 1.587 4.586 42.638", "B -0.006 3.668 42.637", "Zr -0.005 5.505 44.411", "B 1.587 4.586 46.170", "B -0.004 3.667 46.170", "Zr -0.004 5.505 47.940"]}, "notes_on_the_results": {"warnings": ["The clean cell has a built-in field, so its band edges are followed to the boundary, and in r²SCAN its barriers change by 0.03 eV for each Å by which that is placed differently.", "In r²SCAN a site about halfway to the interior of GaN differs from the like site there by −0.15 eV, so that reference depends on its depth or its neighbours.", "In r²SCAN the segregation energy from GaN changes by +0.37 eV at the lower density, so the main value isn't a lone dopant's.", "With spin, a site in the interior of GaN kept a moment, but the metal turned magnetic too. It is given without spin, and so lies somewhat too high."]}, "run_times": ["r²SCAN relaxation in our DFT code, 13 runs (135 atoms): 145 to 565 s each on 16 vCPUs (AMD EPYC, Intel Xeon).", "search of the dopant's sites with the learned potential PET-MAD (135 atoms): 145 s on 16 vCPUs (Intel Xeon).", "r²SCAN single point in our DFT code, 16 runs (135 atoms): 110 to 710 s each on 16 vCPUs (AMD EPYC).", "HSE06 single point in our DFT code, 4 runs (135 atoms): 420 to 489 s each on 60 vCPUs (Intel Xeon).", "HSE06 single point in our DFT code, 4 runs (135 atoms): 229 to 311 s each on 32 vCPUs (AMD EPYC).", "r²SCAN relaxation in our DFT code, 4 runs (540 atoms): 251 to 1,361 s each on 32 vCPUs (AMD EPYC).", "r²SCAN single point in our DFT code, 3 runs (540 atoms): 197 to 1,183 s each on 60 vCPUs (Intel Xeon).", "r²SCAN band edges of a bulk crystal in our DFT code, 2 runs (4 atoms): 7 to 9 s each on 16 vCPUs (AMD EPYC).", "HSE06 band edges of a bulk crystal in our DFT code (4 atoms): 11 s on 16 vCPUs (AMD EPYC)."]}